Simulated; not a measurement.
{"what": "The passage of one Ir atom through monolayer 1H-WS₂ with two neighbouring empty S columns.", "series": ["Metals through monolayer 1H-WS₂ with two neighbouring empty S columns (the metal changes)", "Ir through openings in monolayer 1H-WS₂ (the opening changes)"], "method": "Plane-wave PAW DFT in our DFT code, with a smooth cutoff about 570 eV, Gaussian smearing of 0.01 eV, a dipole correction and a search for lower electronic states at each minimum and top. Structures, and every value that names no other method, are from r²SCAN+rVV10 on Γ alone, at its own lattice constant. The values of HSE06+rVV10, rev-vdW-DF2, RPBE are single points at those structures, and not their own minima or saddles. HSE06's rVV10 has our DFT code's own fitted damping. RPBE has no dispersion. Each value under energies includes the change that r²SCAN+rVV10 gave on a Γ-centred 3×3 k-mesh. The periodic cell is neutral, with one guest, and the sheet free-standing, with no substrate, metal film or field. Energies are static, with no zero-point or thermal terms, and with collinear spin and no spin–orbit coupling.", "search": "The learned potential PET-MAD-S 1.6 proposed the structures: it dropped the atom on up to ten spots of each face (or of one, where they're alike) and put it at 16 random places in the sheet, all within 3.0 Å of the defect's middle, and relaxed 14 ways through, of which 1 had its minima relaxed in DFT. The minima and tops given here were then relaxed in r²SCAN+rVV10, with every atom free and the cell fixed, the tops by a climbing elastic band. The atom was also dropped into the widest channel, and straight over the potential's best landing, in r²SCAN+rVV10 itself. The path is the lowest over all those hops, which may be joined through copies by symmetry. Hops that looked far lower than the highest weren't climbed. No path was tried on which the atom stays behind in place of one of the sheet's, so a lower route may exist. The landings and the path were chosen on the coarser k-mesh. In choosing the deepest minimum, one more within 0.15 eV of the lowest was also compared on the finer one.", "lab_check": "The barriers are unchecked, as we found no measured one for a metal's passage through a known opening. Against related measurements, mostly on supported sheets or bulk crystals, r²SCAN+rVV10 missed two of our marks. Taking a top under the free atom's energy plus 0.3 eV as passable, it gave 4 of 5 reported outcomes (3 of them inferred with DFT's help), but not the only one that was blocked, Au at bilayer silica. For K on graphene it gave a binding 46% (0.46 eV) stronger, and a height just over 7% lower, than those on graphite, against marks of 25% and 7%. It met our marks on 6 bond lengths in graphene's holes (1.2% off on average; 4 are EXAFS fits of N-doped carbon powders) and on adatoms' sites and magnetism (5 of 6 right, but not Co's site).", "known_errors": "The search can miss a lower path or minimum. A second one, with other random starts and twice the effort, moved 5 of 58 random cases' barriers by over 0.1 eV: one down by 0.4 eV (53%), and four up by 8 to 14%. Another learned potential led DFT to a barrier over 0.1 eV lower in 2 of 27 (by 4 to 5%), and to such a deeper minimum in 1 of 28 (by 7% of its binding). Cells about twice as large moved 10 barriers by 0.05 eV on average (1.5% of their mean, but 45% of the smallest), and their binding energies by up to 7%, though the cases that depend most on the k-mesh weren't among them. In 4 cases VASP, on the same structures, differed by up to 0.02 eV in the barrier (at most 8%) and up to 0.13 eV in the binding energy (29% of that one).", "definitions": "A minimum counts if the guest has pulled none of the sheet's atoms from its place and lies within 3.8 Å of the defect's axis, or else only where no other was found. A landing is the lowest such one that an atom dropped from that side relaxed into, which can lie within the sheet, or at which the proposed paths stopped at over 2.1 Å from the middle on that side, if the way from there has the same top. A barrier is the path's top over that landing, so it leaves out the energy to get away again afterwards. The binding energy is the free atom's and the empty sheet's, less that of the deepest minimum that counts, which needn't lie on the path. A height is over the sheet's middle plane, as that lies about the atom. The solid metal is fcc Ir.", "empty_sheet": {"cell": "W27S50", "unstrained_lattice_constant_A": 3.17, "faces_are_alike": true, "widest_straight_channel_radius_to_the_nuclei_A": 1.65, "cell_moment_muB": {"r²SCAN+rVV10": 0.0, "HSE06+rVV10": 0.0, "rev-vdW-DF2": 0.0, "RPBE": 0.0}, "highest_filled_and_lowest_empty_level_from_the_upper_vacuum_eV": {"r²SCAN+rVV10": [-5.85, -5.03], "HSE06+rVV10": [-6.12, -4.89]}, "about": "This is the lowest form that was found from starts near the plain cut. One whose atoms have hopped to other sites could be lower.", "largest_move_as_the_opening_relaxed_A": 0.28}, "free_atom_moment_muB": {"r²SCAN+rVV10": 3.0, "HSE06+rVV10": 3.0, "rev-vdW-DF2": 3.0, "RPBE": 3.0}, "outcome": "In r²SCAN+rVV10 the opening holds the atom 2.9 eV more tightly than the perfect sheet does, so getting away costs more than passing.", "energies": {"barrier_from_above_eV": {"r²SCAN+rVV10": 1.12, "HSE06+rVV10": 1.2, "rev-vdW-DF2": 1.27, "RPBE": 1.64}, "binding_energy_eV": {"r²SCAN+rVV10": 5.7, "HSE06+rVV10": 5.63, "rev-vdW-DF2": 5.93, "RPBE": 4.72}, "top_over_the_free_atom_eV": {"r²SCAN+rVV10": -4.58, "HSE06+rVV10": -4.43, "rev-vdW-DF2": -4.67, "RPBE": -3.08}, "deepest_minimum_over_the_solid_metal_eV": {"r²SCAN+rVV10": 1.88}, "top_over_the_solid_metal_eV": {"r²SCAN+rVV10": 3.0}, "deepest_minimum_over_an_adatom_on_the_perfect_sheet_eV": {"r²SCAN+rVV10": -2.89, "HSE06+rVV10": -2.94, "rev-vdW-DF2": -2.85, "RPBE": -2.66}, "top_over_an_adatom_on_the_perfect_sheet_eV": {"r²SCAN+rVV10": -1.77, "HSE06+rVV10": -1.75, "rev-vdW-DF2": -1.58, "RPBE": -1.02}}, "agreement": {"barrier_from_above": "The 4 functionals span 0.52 eV (46% of r²SCAN+rVV10's value), and agree on the sign.", "binding_energy": "The 4 functionals span 1.21 eV (21% of r²SCAN+rVV10's value), and agree on the sign.", "top_over_the_free_atom": "The 4 functionals span 1.59 eV (35% of r²SCAN+rVV10's value), and agree on the sign."}, "rates": {"about": "log₁₀ of the passages a second of an atom at the upper landing, by Arrhenius's law with an assumed, and not calculated, attempt frequency of 10¹³ per second. It leaves out getting away on the far side, and the atom's leaving by easier ways.", "at_100_C": {"r²SCAN+rVV10": -2.1, "HSE06+rVV10": -3.2, "rev-vdW-DF2": -4.2, "RPBE": -9.1, "spread_in_decades": 7.0}, "at_400_C": {"r²SCAN+rVV10": 4.6, "HSE06+rVV10": 4.0, "rev-vdW-DF2": 3.5, "RPBE": 0.7, "spread_in_decades": 3.9}}, "landing_from_above": {"height_A": 1.8, "nearest_neighbours_A": {"W": [2.44, 2.56, 2.56]}, "guest_hirshfeld_moment_muB": 0.61, "guest_bader_charge_e": -0.49, "largest_move_of_a_sheet_atom_A": 0.16, "cell_moment_muB": {"r²SCAN+rVV10": 1.0, "HSE06+rVV10": 1.0, "rev-vdW-DF2": 1.0, "RPBE": 1.0}, "highest_filled_and_lowest_empty_level_from_the_upper_vacuum_eV": {"r²SCAN+rVV10": [-5.37, -4.97], "HSE06+rVV10": [-5.71, -4.75]}}, "top_of_the_path": {"height_A": 0.15, "nearest_neighbours_A": {"W": [2.31, 2.32, 2.33]}, "guest_hirshfeld_moment_muB": 0.05, "guest_bader_charge_e": -0.83, "sheet_bonds_opened": ["W–W from 2.84 to 4.02 Å", "W–W from 2.80 to 3.49 Å"], "largest_move_of_a_sheet_atom_A": 0.98, "cell_moment_muB": {"r²SCAN+rVV10": 1.0, "HSE06+rVV10": 1.0, "rev-vdW-DF2": 1.0, "RPBE": 1.0}, "highest_filled_and_lowest_empty_level_from_the_upper_vacuum_eV": {"r²SCAN+rVV10": [-5.74, -5.42], "HSE06+rVV10": [-6.01, -5.32]}, "energy_of_bending_the_sheet_alone_eV": 3.83}, "path": {"about": "From above to below, in r²SCAN+rVV10, without the finer mesh. Energies count from the landing from above, and the images' include the smearing's entropy.", "steps": [{"minimum_eV": 0.0, "height_A": 1.8, "nearest_neighbours_A": {"W": [2.44, 2.56, 2.56]}}, {"hop": "climbed", "top_eV": 1.04, "images_height_A": [1.8, 1.47, 0.89, 0.69, 0.15, -0.67, -1.25, -1.8], "images_eV": [0.0, 0.27, 0.23, 0.41, 1.04, 0.13, 0.41, 0.0], "images_cell_moment_muB": [1.0, 3.0, 1.0, 1.0, 1.0, 1.0, 1.0, 1.0], "its_dips_relaxed": [{"minimum_eV": 0.13, "height_A": -0.67, "nearest_neighbours_A": {"W": [2.34, 2.39, 2.4], "S": [2.56]}}]}, {"minimum_eV": 0.0, "height_A": -1.8, "nearest_neighbours_A": {"W": [2.44, 2.56, 2.56]}}], "crosses_this_far_from_the_axis_A": 1.3}, "structures": {"about": "Cartesian positions in Å, from r²SCAN+rVV10, of the guest and of 24 of the sheet's atoms about its way.", "cell": [[14.265, 8.236, 0.0], [-14.265, 8.236, 0.0], [0.0, 0.0, 17.0]], "empty": ["W 2.15 -0.56 0.00", "S 3.81 -1.35 1.55", "S 3.81 -1.35 -1.55", "S -3.83 1.38 1.56", "S -3.83 1.38 -1.56", "W -0.69 -0.40 0.00", "W -2.21 2.18 0.00", "S -2.34 4.01 1.55", "S -2.34 4.01 -1.55", "W 0.59 2.14 0.00", "S 2.17 1.25 1.56", "S 2.17 1.25 -1.56", "W -0.79 4.97 0.00", "S 0.74 3.97 1.55", "S 0.74 3.97 -1.55", "W 3.87 2.24 0.00", "W 2.35 4.97 0.00", "W -2.27 -3.11 0.00", "S -0.72 -4.00 1.56", "S -0.72 -4.00 -1.56", "W 0.79 -3.00 0.00", "W -3.83 -0.41 0.00", "S -2.14 -1.23 1.59", "S -2.14 -1.23 -1.59"], "landing_from_above": ["Ir -0.78 1.18 1.84", "W 2.20 -0.58 0.03", "S 3.85 -1.36 1.57", "S 3.82 -1.36 -1.55", "S -3.92 1.37 1.59", "S -3.86 1.37 -1.53", "W -0.62 -0.50 0.09", "W -2.31 2.23 0.08", "S -2.37 4.07 1.59", "S -2.34 4.03 -1.53", "W 0.72 2.21 0.05", "S 2.29 1.29 1.56", "S 2.21 1.24 -1.55", "W -0.79 4.99 0.03", "S 0.79 4.04 1.58", "S 0.75 4.01 -1.54", "W 3.91 2.24 -0.02", "W 2.36 4.99 -0.01", "W -2.30 -3.14 0.00", "S -0.73 -4.03 1.56", "S -0.71 -4.01 -1.56", "W 0.80 -3.02 0.01", "W -3.89 -0.44 0.03", "S -2.24 -1.33 1.60", "S -2.17 -1.24 -1.53"], "top_of_the_path": ["Ir -0.81 0.99 0.20", "W 2.19 -0.44 -0.02", "S 3.78 -1.33 1.53", "S 3.79 -1.35 -1.56", "S -3.96 1.42 1.61", "S -3.93 1.37 -1.55", "W -0.42 -1.30 0.27", "W -2.55 2.51 0.01", "S -2.40 4.21 1.61", "S -2.40 4.19 -1.62", "W 0.94 2.48 -0.03", "S 2.36 1.37 1.55", "S 2.35 1.36 -1.59", "W -0.80 5.06 -0.02", "S 0.81 4.18 1.58", "S 0.80 4.19 -1.63", "W 3.97 2.32 -0.03", "W 2.41 5.10 -0.03", "W -2.39 -3.32 0.05", "S -0.78 -4.23 1.61", "S -0.80 -4.19 -1.58", "W 0.77 -3.37 0.00", "W -3.80 -0.42 0.07", "S -2.27 -1.52 1.73", "S -2.09 -1.42 -1.43"]}, "run_times": ["relaxation with r²SCAN+rVV10 in our DFT code (3 atoms): 5 s on 8 vCPUs (AMD EPYC).", "starting structures, relaxed by the learned potential PET-MAD-S 1.6 (77 atoms): 58 s on 4 vCPUs (AMD EPYC).", "r²SCAN+rVV10 relaxations in our DFT code, with searches for lower electronic states, 24 runs (77 to 78 atoms): 67 to 768 s each on 16 vCPUs (AMD EPYC, Intel Xeon).", "a search for resting places and paths, by the learned potential PET-MAD-S 1.6 (78 atoms): 1,271 s on 8 vCPUs (AMD EPYC).", "r²SCAN+rVV10 climbing elastic band in our DFT code, with a search for lower electronic states at its top (78 atoms): 3,421 s on 16 vCPUs (AMD EPYC).", "single points in our DFT code, with searches for lower electronic states, by r²SCAN+rVV10, rev-vdW-DF2, RPBE, 5 runs (1 to 78 atoms): 139 to 1,239 s each on 16 vCPUs (AMD EPYC).", "HSE06+rVV10 single point in our DFT code, started from r²SCAN+rVV10's, with searches for lower electronic states, 4 runs (1 to 78 atoms): 32 to 71 s each on one H200.", "single points in our DFT code, with searches for lower electronic states, by r²SCAN+rVV10 (77 atoms): 678 s on 16 vCPUs (AMD EPYC).", "r²SCAN+rVV10 relaxation of the solid metal in our DFT code (1 atoms): 9 s on 8 vCPUs (AMD EPYC)."]}